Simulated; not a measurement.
{"material": "Ta₃B₄ on diamond(110)", "family": "contacts to diamond", "design": {"semiconductor": "diamond", "face": "(110)", "contact": "Ta3B4", "termination": null}, "name": "Ta₃B₄ on diamond(110)", "semiconductor": "diamond", "semiconductor_face": "(110)", "contact": "Ta3B4", "contact_structure": "relaxed from COD 1511517", "contact_space_group": "Immm", "spin": "none, so any magnetic order is left out", "terminating_element": null, "segregated_element": null, "method": "Periodic cells of alternating semiconductor and contact, each with two interfaces and its own orientation of the contact, which takes the strain. The learned potential PET-MAD chose each cell's endings and arrangement. Our DFT code then relaxed all but the semiconductor's middle in r²SCAN (PAW, 480 eV). A barrier joins r²SCAN's Fermi level to the bulk's HSE06 band edges through the electrostatic potential in that middle, with spin–orbit coupling in the valence edge. It and the interface energy are means of the cell's two interfaces. The interface energy is against the bulk semiconductor and the strained contact, whose strain energy is the learned potential's, at the chemical potentials given, which are in the middle of any range that is left free, and against the pure element for any added atoms. That with no reservoir has each cell at the potentials that favour it least, of those that the two crystals allow. A relaxation has settled once its forces are under 0.12 eV/Å and the next step promises under 0.03 eV, or once they are under 0.35 eV/Å and two steps have gained under 0.03 eV.", "check_against_measurements": {"summary": "This method failed its comparison with measurements on such contacts. Against published hole barriers of 38 contacts on bare or terminated diamond, it was 0.62 eV off (root mean square), and 0.31 eV too high on average. The difference between two contacts or terminations was 0.66 eV off, which ties with the 0.67 eV of predicting none. Compounds and interface energies are unchecked. That comparison came before terminated faces were made to keep their order, and a rerun of most of those cases was no better. The calculated gap is 5.30 eV, against a measured 5.47 (as quoted by Baumann and Nemanich, Journal of Applied Physics 83, 2072, 1998). So these values are this method's, and aren't known to be a real contact's.", "properties": {}}, "notes": ["with one cell, the barrier is that of the arrangement found, and another search could give a different one", "every interface is clean and at 0 K; the search lets the outer 3 to 4 Å of each crystal mix, which for a reactive metal can take up most or all of the contact, as that may be only 11 Å thick", "the search is short and can miss the lowest arrangement, and the barriers have no image lowering or band bending", "the k-mesh is shifted to leave out the zone's centre, so states at a band's very edge aren't sampled; a negative barrier means that the Fermi level lies in the band, and its size is rough", "VASP supplied the band edges' small steps from the k-mesh to the true extrema, and the spin–orbit shift"], "electron_barrier_eV": 4.36, "hole_barrier_eV": 0.93, "hse06_band_gap_eV": 5.3, "interface_energy_J_per_m2": 4.33, "interface_energy_with_no_reservoir_J_per_m2": 5.05, "values_are": "means over the cells", "cells_without_a_result": 0, "barrier_standard_error_eV": 0.14, "barrier_standard_error_is": "from the 0.14 eV by which such a contact's cells usually scatter", "chemical_potentials_against_the_elements_eV": {"C": 0.0, "Ta": -0.96, "B": -0.72}, "cells": [{"contact_face": "(001)", "contact_strains_percent": [4.7, -0.3], "area_angstrom2": 53.8, "formula": "C146B40Ta35", "electron_barrier_eV": 4.36, "hole_barrier_eV": 0.93, "interface_energy_J_per_m2": 4.33, "k_mesh": [4, 4, 1], "largest_force_eV_per_angstrom": 0.287, "relaxation_settled": true, "thickest_mixed_layer_angstrom": 0.0, "contact_atoms": 75, "contact_atoms_over_3.6_angstrom_from_the_semiconductors": 49, "structure_from_the_learned_potential": {"lattice_angstrom": [[0.0, 7.121, 0.0], [-7.553, 0.0, 0.0], [2.283, 2.23, 31.568]], "species": ["Ta", "Ta", "Ta", "Ta", "Ta", "B", "B", "B", "B", "B", "B", "B", "B", "B", "B", "Ta", "Ta", "Ta", "Ta", "Ta", "C", "C", "C", "C", "C", "C", "C", "C", "C", "C", "C", "C", "C", "C", "C", "C", "C", "C", "C", "C", "C", "C", "C", "C", "C", "C", "C", "C", "C", "C", "C", "C", "C", "C", "C", "C", "C", "C", "C", "C", "C", "C", "C", "C", "C", "C", "C", "C", "C", "C", "C", "C", "C", "C", "C", "C", "C", "C", "C", "C", "C", "C", "C", "C", "C", "C", "C", "C", "C", "C", "C", "C", "C", "C", "C", "C", "C", "C", "C", "C", "C", "C", "C", "C", "C", "C", "C", "C", "C", "C", "C", "C", "C", "C", "C", "C", "C", "C", "C", "C", "C", "C", "C", "C", "C", "C", "C", "C", "C", "C", "C", "C", "C", "C", "C", "C", "C", "C", "C", "C", "C", "C", "C", "C", "C", "C", "C", "C", "C", "C", "C", "C", "C", "C", "C", "C", "C", "C", "C", "C", "C", "C", "C", "C", "C", "C", "Ta", "Ta", "Ta", "Ta", "Ta", "B", "B", "B", "B", "B", "B", "B", "B", "B", "B", "Ta", "Ta", "Ta", "Ta", "Ta", "Ta", "Ta", "Ta", "Ta", "Ta", "B", "B", "B", "B", "B", "B", "B", "B", "B", "B", "Ta", "Ta", "Ta", "Ta", "Ta", "B", "B", "B", "B", "B", "B", "B", "B", "B", "B", "Ta", "Ta", "Ta", "Ta", "Ta"], "cartesian_positions_angstrom": [[-1.387, 1.28, -11.451], [-2.915, 4.147, -11.427], [-4.455, 6.992, -11.418], [-7.429, 5.559, -11.403], [-5.907, 2.696, -11.395], [-0.609, 3.405, -10.736], [-2.168, 6.294, -10.733], [-3.666, 2.009, -10.687], [-5.19, 4.836, -10.649], [-6.699, 0.56, -10.637], [-2.923, 0.586, -9.811], [-7.432, 1.98, -9.763], [-1.38, 4.87, -9.758], [-5.961, 6.258, -9.732], [-4.383, 3.441, -9.718], [-2.104, 2.686, -8.902], [-3.653, 5.654, -8.885], [-0.814, 7.066, -8.777], [-6.683, 3.998, -8.765], [-5.119, 1.265, -8.758], [-1.281, 4.634, -8.221], [-1.238, 1.796, -6.946], [-6.302, 5.363, -6.945], [-5.02, 6.209, -6.946], [-7.51, 2.64, -6.916], [-3.804, 1.839, -6.923], [-1.263, 5.349, -6.915], [-2.517, 6.202, -6.894], [-7.548, 6.224, -6.883], [-6.272, 1.795, -6.874], [-5.064, 2.615, -6.843], [-2.526, 2.629, -6.842], [-3.775, 5.386, -6.827], [-2.498, 0.025, -5.702], [-7.547, 3.568, -5.679], [-5.031, 0.014, -5.692], [-3.772, 0.878, -5.689], [-5.049, 3.6, -5.684], [-1.236, 0.887, -5.677], [-6.304, 4.464, -5.673], [-2.507, 3.569, -5.666], [-3.774, 4.436, -5.663], [0.003, -0.004, -5.662], [-1.247, 4.435, -5.653], [-6.299, 0.856, -5.654], [0.012, 2.675, -4.411], [-5.034, 2.672, -4.403], [-3.777, 1.778, -4.408], [-1.25, 1.79, -4.406], [-5.039, 6.237, -4.411], [-2.521, 6.238, -4.412], [-1.258, 5.342, -4.41], [-2.514, 2.672, -4.398], [0.001, 6.232, -4.4], [-6.288, 1.774, -4.405], [-6.295, 5.338, -4.407], [-3.781, 5.341, -4.398], [0.0, 0.0, -3.147], [-1.259, 4.451, -3.147], [0.0, 3.561, -3.147], [-1.259, 0.89, -3.147], [-5.036, 0.0, -3.147], [-6.294, 4.451, -3.147], [-5.036, 3.561, -3.147], [-6.294, 0.89, -3.147], [-2.518, 0.0, -3.147], [-3.777, 4.451, -3.147], [-2.518, 3.561, -3.147], [-3.777, 0.89, -3.147], [-6.294, 1.78, -1.888], [0.0, 6.231, -1.888], [-6.294, 5.341, -1.888], [0.0, 2.67, -1.888], [-3.777, 1.78, -1.888], [-5.036, 6.231, -1.888], [-3.777, 5.341, -1.888], [-5.036, 2.67, -1.888], [-1.259, 1.78, -1.888], [-2.518, 6.231, -1.888], [-1.259, 5.341, -1.888], [-2.518, 2.67, -1.888], [-5.036, 3.561, -0.629], [-6.294, 0.89, -0.629], [-5.036, 0.0, -0.629], [-6.294, 4.451, -0.629], [-2.518, 3.561, -0.629], [-3.777, 0.89, -0.629], [-2.518, 0.0, -0.629], [-3.777, 4.451, -0.629], [0.0, 3.561, -0.629], [-1.259, 0.89, -0.629], [0.0, 0.0, -0.629], [-1.259, 4.451, -0.629], [-3.777, 5.341, 0.629], [-5.036, 2.67, 0.629], [-3.777, 1.78, 0.629], [-5.036, 6.231, 0.629], [-1.259, 5.341, 0.629], [-2.518, 2.67, 0.629], [-1.259, 1.78, 0.629], [-2.518, 6.231, 0.629], [-6.294, 5.341, 0.629], [-7.553, 2.67, 0.629], [-6.294, 1.78, 0.629], [-7.553, 6.231, 0.629], [-2.518, 0.0, 1.888], [-3.777, 4.451, 1.888], [-2.518, 3.561, 1.888], [-3.777, 0.89, 1.888], [0.0, 0.0, 1.888], [-1.259, 4.451, 1.888], [0.0, 3.561, 1.888], [-1.259, 0.89, 1.888], [-5.036, 0.0, 1.888], [-6.294, 4.451, 1.888], [-5.036, 3.561, 1.888], [-6.294, 0.89, 1.888], [-1.259, 1.78, 3.147], [-2.518, 6.231, 3.147], [-1.259, 5.341, 3.147], [-2.518, 2.67, 3.147], [-6.294, 1.78, 3.147], [-7.553, 6.231, 3.147], [-6.294, 5.341, 3.147], [-7.553, 2.67, 3.147], [-3.777, 1.78, 3.147], [-5.036, 6.231, 3.147], [-3.777, 5.341, 3.147], [-5.036, 2.67, 3.147], [-2.518, 3.566, 4.397], [-3.779, 0.891, 4.408], [-5.034, 0.003, 4.393], [-6.292, 0.892, 4.405], [-6.294, 4.457, 4.402], [-1.262, 0.887, 4.396], [-5.041, 3.561, 4.402], [0.008, 3.561, 4.4], [-2.522, 7.114, 4.412], [0.001, 0.006, 4.406], [-1.251, 4.45, 4.413], [-3.782, 4.447, 4.411], [-2.517, 2.661, 5.656], [-3.776, 1.8, 5.652], [-5.03, 6.23, 5.65], [-6.286, 5.372, 5.652], [-6.291, 1.774, 5.667], [-1.254, 1.794, 5.654], [-5.038, 2.659, 5.665], [-7.543, 2.636, 5.676], [-7.546, 6.219, 5.677], [-3.783, 5.349, 5.681], [-2.515, 6.197, 5.692], [-1.243, 5.352, 5.69], [-1.268, 0.845, 6.817], [-2.513, 3.602, 6.83], [-7.519, 3.614, 6.838], [-6.311, 4.432, 6.865], [-5.04, 7.122, 6.873], [-2.516, 0.016, 6.884], [-5.071, 3.588, 6.902], [-3.768, 0.876, 6.905], [-1.229, 4.382, 6.914], [-6.283, 0.87, 6.936], [-0.019, 0.031, 6.927], [-3.795, 4.436, 6.944], [-3.744, 1.589, 8.216], [-5.901, 2.23, 8.756], [-7.469, 4.964, 8.754], [-4.234, 6.288, 8.777], [-1.399, 0.587, 8.878], [-2.935, 3.544, 8.894], [-0.658, 2.788, 9.712], [-6.626, 7.088, 9.718], [-5.165, 4.248, 9.753], [-3.664, 1.356, 9.755], [-2.12, 5.645, 9.801], [-5.9, 5.668, 10.632], [-7.408, 1.393, 10.633], [-1.379, 4.222, 10.68], [-2.879, 7.057, 10.727], [-4.437, 2.825, 10.73], [-6.692, 3.533, 11.388], [-5.171, 0.672, 11.396], [-0.589, 6.362, 11.408], [-2.128, 2.083, 11.422], [-3.655, 4.947, 11.443], [-1.381, 4.229, 13.228], [-2.892, 7.08, 13.227], [-5.912, 5.657, 13.224], [-4.405, 2.806, 13.222], [-7.422, 1.383, 13.218], [-2.138, 2.094, 13.931], [-3.648, 4.943, 13.934], [-6.669, 3.519, 13.924], [-5.159, 0.672, 13.926], [-0.626, 6.368, 13.929], [-2.894, 3.517, 14.898], [-4.404, 6.368, 14.899], [-7.424, 4.943, 14.896], [-5.915, 2.094, 14.894], [-1.38, 0.67, 14.896], [-5.156, 4.23, 15.78], [-6.665, 7.079, 15.778], [-2.136, 5.654, 15.782], [-0.622, 2.805, 15.779], [-3.647, 1.38, 15.782], [-2.893, 3.518, 16.665], [-4.402, 6.366, 16.667], [-7.423, 4.944, 16.663], [-5.913, 2.093, 16.662], [-1.384, 0.67, 16.664], [-3.648, 4.942, 17.638], [-5.158, 0.667, 17.637], [-0.626, 6.367, 17.632], [-6.668, 3.518, 17.629], [-2.137, 2.093, 17.634], [-4.403, 2.804, 18.336], [-5.91, 5.655, 18.34], [-1.381, 4.232, 18.332], [-7.423, 1.381, 18.333], [-2.894, 7.078, 18.342]]}, "structure_relaxed_in_r2scan": {"lattice_angstrom": [[0.0, 7.121, 0.0], [-7.553, 0.0, 0.0], [2.497, 2.376, 31.552]], "species": ["Ta", "Ta", "Ta", "Ta", "Ta", "B", "B", "B", "B", "B", "B", "B", "B", "B", "B", "Ta", "Ta", "Ta", "Ta", "Ta", "C", "C", "C", "C", "C", "C", "C", "C", "C", "C", "C", "C", "C", "C", "C", "C", "C", "C", "C", "C", "C", "C", "C", "C", "C", "C", "C", "C", "C", "C", "C", "C", "C", "C", "C", "C", "C", "C", "C", "C", "C", "C", "C", "C", "C", "C", "C", "C", "C", "C", "C", "C", "C", "C", "C", "C", "C", "C", "C", "C", "C", "C", "C", "C", "C", "C", "C", "C", "C", "C", "C", "C", "C", "C", "C", "C", "C", "C", "C", "C", "C", "C", "C", "C", "C", "C", "C", "C", "C", "C", "C", "C", "C", "C", "C", "C", "C", "C", "C", "C", "C", "C", "C", "C", "C", "C", "C", "C", "C", "C", "C", "C", "C", "C", "C", "C", "C", "C", "C", "C", "C", "C", "C", "C", "C", "C", "C", "C", "C", "C", "C", "C", "C", "C", "C", "C", "C", "C", "C", "C", "C", "C", "C", "C", "C", "C", "Ta", "Ta", "Ta", "Ta", "Ta", "B", "B", "B", "B", "B", "B", "B", "B", "B", "B", "Ta", "Ta", "Ta", "Ta", "Ta", "Ta", "Ta", "Ta", "Ta", "Ta", "B", "B", "B", "B", "B", "B", "B", "B", "B", "B", "Ta", "Ta", "Ta", "Ta", "Ta", "B", "B", "B", "B", "B", "B", "B", "B", "B", "B", "Ta", "Ta", "Ta", "Ta", "Ta"], "cartesian_positions_angstrom": [[-1.512, 1.184, -11.428], [-3.049, 4.055, -11.397], [-4.574, 6.907, -11.415], [-7.564, 5.484, -11.387], [-6.026, 2.611, -11.38], [-0.725, 3.317, -10.722], [-2.296, 6.193, -10.68], [-3.782, 1.926, -10.644], [-5.318, 4.758, -10.649], [-6.817, 0.48, -10.629], [-3.033, 0.502, -9.754], [-7.547, 1.89, -9.742], [-1.552, 4.77, -9.702], [-6.085, 6.192, -9.722], [-4.504, 3.341, -9.672], [-2.191, 2.587, -8.915], [-3.873, 5.61, -8.862], [-0.91, 6.944, -8.736], [-6.834, 3.975, -8.812], [-5.174, 1.155, -8.759], [-1.228, 4.595, -8.19], [-1.24, 1.799, -6.944], [-6.314, 5.346, -6.947], [-5.039, 6.211, -6.929], [-7.518, 2.661, -6.897], [-3.814, 1.848, -6.917], [-1.278, 5.334, -6.895], [-2.511, 6.212, -6.907], [-7.548, 6.219, -6.88], [-6.273, 1.819, -6.875], [-5.051, 2.597, -6.76], [-2.53, 2.635, -6.828], [-3.764, 5.38, -6.828], [-2.518, 0.013, -5.696], [-7.547, 3.565, -5.668], [-5.033, 0.005, -5.691], [-3.779, 0.872, -5.692], [-5.047, 3.617, -5.677], [-1.258, 0.883, -5.687], [-6.305, 4.467, -5.673], [-2.517, 3.567, -5.661], [-3.776, 4.451, -5.665], [-0.0, -0.001, -5.668], [-1.255, 4.429, -5.645], [-6.295, 0.858, -5.667], [0.003, 2.668, -4.405], [-5.044, 2.661, -4.404], [-3.78, 1.78, -4.417], [-1.256, 1.78, -4.413], [-5.038, 6.232, -4.409], [-2.516, 6.234, -4.407], [-1.255, 5.343, -4.407], [-2.516, 2.666, -4.398], [0.002, 6.234, -4.397], [-6.297, 1.77, -4.413], [-6.297, 5.345, -4.408], [-3.776, 5.346, -4.4], [0.0, 0.0, -3.147], [-1.259, 4.451, -3.147], [0.0, 3.561, -3.147], [-1.259, 0.89, -3.147], [-5.036, 0.0, -3.147], [-6.294, 4.451, -3.147], [-5.036, 3.561, -3.147], [-6.294, 0.89, -3.147], [-2.518, 0.0, -3.147], [-3.777, 4.451, -3.147], [-2.518, 3.561, -3.147], [-3.777, 0.89, -3.147], [-6.294, 1.78, -1.888], [0.0, 6.231, -1.888], [-6.294, 5.341, -1.888], [0.0, 2.67, -1.888], [-3.777, 1.78, -1.888], [-5.036, 6.231, -1.888], [-3.777, 5.341, -1.888], [-5.036, 2.67, -1.888], [-1.259, 1.78, -1.888], [-2.518, 6.231, -1.888], [-1.259, 5.341, -1.888], [-2.518, 2.67, -1.888], [-5.036, 3.561, -0.629], [-6.294, 0.89, -0.629], [-5.036, 0.0, -0.629], [-6.294, 4.451, -0.629], [-2.518, 3.561, -0.629], [-3.777, 0.89, -0.629], [-2.518, 0.0, -0.629], [-3.777, 4.451, -0.629], [0.0, 3.561, -0.629], [-1.259, 0.89, -0.629], [0.0, 0.0, -0.629], [-1.259, 4.451, -0.629], [-3.777, 5.341, 0.629], [-5.036, 2.67, 0.629], [-3.777, 1.78, 0.629], [-5.036, 6.231, 0.629], [-1.259, 5.341, 0.629], [-2.518, 2.67, 0.629], [-1.259, 1.78, 0.629], [-2.518, 6.231, 0.629], [-6.294, 5.341, 0.629], [-7.553, 2.67, 0.629], [-6.294, 1.78, 0.629], [-7.553, 6.231, 0.629], [-2.518, 0.0, 1.888], [-3.777, 4.451, 1.888], [-2.518, 3.561, 1.888], [-3.777, 0.89, 1.888], [0.0, 0.0, 1.888], [-1.259, 4.451, 1.888], [0.0, 3.561, 1.888], [-1.259, 0.89, 1.888], [-5.036, 0.0, 1.888], [-6.294, 4.451, 1.888], [-5.036, 3.561, 1.888], [-6.294, 0.89, 1.888], [-1.259, 1.78, 3.147], [-2.518, 6.231, 3.147], [-1.259, 5.341, 3.147], [-2.518, 2.67, 3.147], [-6.294, 1.78, 3.147], [-7.553, 6.231, 3.147], [-6.294, 5.341, 3.147], [-7.553, 2.67, 3.147], [-3.777, 1.78, 3.147], [-5.036, 6.231, 3.147], [-3.777, 5.341, 3.147], [-5.036, 2.67, 3.147], [-2.516, 3.563, 4.402], [-3.772, 0.883, 4.402], [-5.034, 0.0, 4.395], [-6.294, 0.884, 4.405], [-6.291, 4.453, 4.407], [-1.259, 0.89, 4.401], [-5.03, 3.564, 4.403], [0.004, 3.568, 4.406], [-2.512, 7.112, 4.414], [0.0, 0.002, 4.41], [-1.256, 4.453, 4.418], [-3.773, 4.454, 4.412], [-2.521, 2.662, 5.665], [-3.779, 1.795, 5.642], [-5.032, 6.235, 5.664], [-6.286, 5.371, 5.657], [-6.28, 1.766, 5.666], [-1.256, 1.788, 5.664], [-5.036, 2.665, 5.666], [-7.536, 2.618, 5.683], [-7.545, 6.227, 5.691], [-3.78, 5.347, 5.686], [-2.516, 6.21, 5.704], [-1.245, 5.362, 5.687], [-1.266, 0.858, 6.825], [-2.497, 3.601, 6.829], [-7.531, 3.644, 6.766], [-6.307, 4.421, 6.872], [-5.032, 7.135, 6.873], [-2.516, 0.018, 6.904], [-5.064, 3.576, 6.891], [-3.751, 0.894, 6.891], [-1.216, 4.392, 6.915], [-6.27, 0.888, 6.943], [0.006, 0.029, 6.922], [-3.79, 4.438, 6.949], [-3.812, 1.628, 8.189], [-5.77, 2.238, 8.806], [-7.431, 5.056, 8.758], [-4.152, 6.386, 8.741], [-1.197, 0.598, 8.859], [-2.87, 3.621, 8.914], [-0.557, 2.867, 9.669], [-6.527, 7.137, 9.717], [-5.067, 4.319, 9.743], [-3.512, 1.437, 9.706], [-2.03, 5.704, 9.751], [-5.798, 5.729, 10.631], [-7.295, 1.449, 10.64], [-1.278, 4.28, 10.641], [-2.768, 7.134, 10.68], [-4.335, 2.889, 10.723], [-6.589, 3.594, 11.38], [-5.052, 0.724, 11.387], [-0.488, 6.422, 11.412], [-2.013, 2.15, 11.397], [-3.548, 5.022, 11.428], [-1.279, 4.29, 13.228], [-2.796, 7.134, 13.216], [-5.826, 5.715, 13.226], [-4.31, 2.865, 13.213], [-7.324, 1.445, 13.226], [-2.045, 2.153, 13.912], [-3.55, 4.998, 13.919], [-6.571, 3.577, 13.912], [-5.056, 0.73, 13.91], [-0.529, 6.429, 13.917], [-2.799, 3.574, 14.886], [-4.306, 6.424, 14.89], [-7.328, 5.002, 14.893], [-5.812, 2.152, 14.889], [-1.284, 0.734, 14.887], [-5.062, 4.289, 15.775], [-6.567, 7.137, 15.778], [-2.038, 5.715, 15.774], [-0.532, 2.863, 15.778], [-3.557, 1.442, 15.773], [-2.796, 3.577, 16.659], [-4.311, 6.427, 16.663], [-7.324, 5.005, 16.666], [-5.818, 2.154, 16.662], [-1.287, 0.724, 16.665], [-3.552, 5.002, 17.64], [-5.068, 0.728, 17.642], [-0.526, 6.426, 17.64], [-6.573, 3.582, 17.633], [-2.04, 2.15, 17.635], [-4.297, 2.864, 18.326], [-5.813, 5.714, 18.338], [-1.291, 4.289, 18.323], [-7.327, 1.446, 18.336], [-2.799, 7.135, 18.325]]}}], "notes_on_the_results": {"notes": ["the search could add or remove atoms at the chemical potentials given, as if from a reservoir, and the interface energy includes what that gained; had the two crystals been their only source, with pure elements left over, the same cells would give 5.05 J/m², or less if those elements reacted in turn"]}, "run_times": ["structure search with the learned potential PET-MAD, 2 runs (211 to 221 atoms): 1,363 to 2,156 s each on 16 vCPUs (AMD EPYC).", "r²SCAN relaxation in our DFT code (221 atoms): 425 s on 16 vCPUs (Intel Xeon).", "r²SCAN single point in our DFT code (221 atoms): 293 s on 16 vCPUs (AMD EPYC)."]}